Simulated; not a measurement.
{"formula": "Y3Cu3Sb4", "space_group": "I-43d", "property": "lattice thermal conductivity", "of": {"temperature_K": 300}, "method": {"name": "the phonons' Boltzmann equation with three-phonon, four-phonon and isotope scattering, and wave-like tunnelling between branches, on forces from r²SCAN", "program": "The DFT code, phono3py 4.13 and FourPhonon 1.3, with our own scripts for the force constants", "known_error": "In our test of r²SCAN near 300 K on 44 crystals that are bonded in three dimensions, it lay typically 13% above single crystals' measured values and 50% above polycrystals', and one in ten was off by a factor of 2."}, "notes": ["The crystal is taken as perfectly ordered, and any mixing of its elements on one kind of site, as in a solid solution, would usually lower the conductivity, and greatly if their masses differ widely.", "The conductivity is a mean over directions, for the perfect lattice as it is at 0 K, whether or not that survives to this temperature.", "The force constants were fitted to the forces in 50 randomly displaced supercells, with Born charges found by perturbation theory with r²SCAN.", "The strongest bonds set the cubic forces' share, which says little of a loosely held atom.", "The carriers' medians are weighted by the heat that each mode carries, and that of the free path needn't be the product of the other two. These medians follow whichever modes still carry the heat, so more scattering can raise them.", "Branches are counted from the lowest at each wavevector.", "The phonons' mesh has 343 wavevectors, and a listed mode's share of the heat is that of all its equivalent wavevectors together. The modes nearest Γ also stand for the longer waves that the mesh misses, so their shares, and those of the lowest frequencies, depend on the mesh.", "Tunnelling between branches is in the conductivity, and is left out of the shares of the heat and of the medians.", "The grains' walls are taken to scatter every phonon.", "Wavevectors q are in the reciprocal axes of the conventional cell.", "The values leave out spin–orbit coupling."], "caution": "The crystal's structure or ground state is in some doubt; see the notes after the results.", "values": {"conductivity_W_per_m_K": 2.5, "isotopically_pure_conductivity_W_per_m_K": 2.5, "conductivity_in_100_nm_grains_W_per_m_K": 1.9, "frequency_below_which_heat_is_carried_in_100_nm_grains_cm-1": {"50%": 56, "90%": 142}, "percent_of_heat_by_the_lowest_three_branches_in_100_nm_grains": 60, "lattice_thermal_diffusivity_mm2_per_s": 1.4, "isochoric_heat_capacity_MJ_per_m3_K": 1.82, "heat_carriers": {"median_free_path_nm": 26, "median_speed_km_per_s": 2.4, "median_lifetime_ps": 9.6, "percent_of_heat_capacity_that_carries_half_the_heat": 0.93}, "frequency_below_which_heat_is_carried_cm-1": {"50%": 48, "90%": 135}, "percent_of_heat_by_frequency_cm-1": {"0 to 20": 15, "20 to 40": 23, "40 to 60": 25, "60 to 80": 11, "80 to 100": 8, "100 to 120": 5, "120 to 140": 4, "140 to 160": 7, "over 160": 2}, "percent_of_heat_by_branch": {"1": 22, "2": 20, "3": 27, "4": 3, "5": 1, "6": 1, "7 to 60": 27}, "modes_that_carry_the_most_heat": [{"branch": 3, "at": "q = (1/7, 1/7, 0)", "equivalent_wavevectors": 12, "frequency_cm-1": 32, "speed_km_per_s": 4.5, "lifetime_ps": 21, "percent_of_heat": 11.0}, {"branch": 1, "at": "q = (1/7, 1/7, 0)", "equivalent_wavevectors": 12, "frequency_cm-1": 19, "speed_km_per_s": 2.6, "lifetime_ps": 47, "percent_of_heat": 8.7}, {"branch": 3, "at": "q = (2/7, 1/7, 1/7)", "equivalent_wavevectors": 24, "frequency_cm-1": 55, "speed_km_per_s": 4.1, "lifetime_ps": 9.8, "percent_of_heat": 6.4}, {"branch": 2, "at": "q = (1/7, 1/7, 0)", "equivalent_wavevectors": 12, "frequency_cm-1": 19, "speed_km_per_s": 2.7, "lifetime_ps": 33, "percent_of_heat": 6.1}, {"branch": 2, "at": "q = (2/7, 1/7, 1/7)", "equivalent_wavevectors": 24, "frequency_cm-1": 32, "speed_km_per_s": 2.5, "lifetime_ps": 15, "percent_of_heat": 3.6}, {"branch": 3, "at": "q = (3/7, 1/7, 0)", "equivalent_wavevectors": 24, "frequency_cm-1": 68, "speed_km_per_s": 3.4, "lifetime_ps": 8.0, "percent_of_heat": 3.2}, {"branch": 3, "at": "q = (2/7, 0, 0)", "equivalent_wavevectors": 6, "frequency_cm-1": 45, "speed_km_per_s": 4.3, "lifetime_ps": 16, "percent_of_heat": 3.2}, {"branch": 1, "at": "q = (2/7, 1/7, 1/7)", "equivalent_wavevectors": 24, "frequency_cm-1": 32, "speed_km_per_s": 2.4, "lifetime_ps": 14, "percent_of_heat": 3.1}], "heat_capacity_weighted_anharmonic_linewidth_percent_of_frequency": 1.0, "cubic_forces_at_classical_thermal_displacements_percent_of_harmonic": 18, "four_phonon_percent_of_heat_carrying_phonons_scattering": 6, "tunnelling_percent_of_conductivity": 9}, "measured": ["Measured: thermal conductivity 3.8 W/(m K) (300 K, less the electrons' part)."], "structure": {"cell": {"a": 9.569}, "sites": [["Y", "12a", 0.375, 0, 0.25], ["Cu", "12b", 0.875, 0, 0.25], ["Sb", "16c", 0.0782, 0.0782, 0.0782]], "relaxed_in": "r²SCAN", "starting_structure": "a calculated one from the Materials Project"}, "ground_state": {"method": "r²SCAN", "program": "dft", "energy_above_hull_meV_per_atom": 8, "magnetic_order": "none"}, "notes_on_the_results": {"notes": ["The conductivity would be 6% higher without four-phonon scattering, and unchanged in the relaxation-time approximation.", "Our own correction for the longest sound waves, which phono3py's mesh samples poorly, gives 13% of the conductivity.", "Tunnelling isn't calculated again for the mean values without four-phonon scattering, with one isotope of each element and in grains, but is held at 0.23 W/(m K).", "By the fitted force constants, the lowest optical mode at Γ is 77 cm⁻¹, with 61% of its kinetic energy on Y and 30% on Sb; and the lowest mode of the waves that double the cell, at N, is 58 cm⁻¹, moving the atoms mostly across the wavevector, with 44% of its kinetic energy on Sb, 34% on Y and 22% on Cu.", "A separate calculation of its harmonic spectrum, by frozen waves, found no imaginary mode at its own wavevectors.", "The remaining notes are on the crystal's structure and ground state.", "In r²SCAN, a gap as narrow as this crystal's is often half the real one, or less."]}, "run_times": {"this_property": ["Drawing of randomly displaced supercells: 1 s on 4 vCPUs (AMD EPYC).", "r²SCAN single point, 54 runs: from 39 s (60 atoms, 12 k-points) to 6.1 min (100 atoms, 36 k-points) on 16 vCPUs (AMD EPYC), summing to 92 min.", "r²SCAN DFPT permittivity and Born charges with their ground state (20 atoms, 5×5×5 k-mesh, further k-points of its own for the field's response): 1.7 min on 16 vCPUs (AMD EPYC).", "phono3py and FourPhonon, phonon Boltzmann transport with three-phonon scattering and randomly sampled four-phonon processes, after a fit of force constants to given forces (20 atoms, 343 three-phonon q-points): 90 s on 16 vCPUs (AMD EPYC).", "Together these used 25 vCPU-hours."]}}